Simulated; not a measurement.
{"formula": "Zr2MnZn", "space_group": "P4/mmm", "property": "plasma frequency and Fermi velocity", "method": {"name": "r²SCAN", "program": "The DFT code and BoltzTraP2 26.3.1", "known_error": "In our tests on 28 metals, its plasma frequencies missed the measured ones by 13% in the median and were mostly too high, most of all in the magnets Fe and FeSn, at 1.7 and 2.6 times the measured."}, "notes": ["BoltzTraP2 interpolated the bands from 270 irreducible k-points. The sums over the Fermi surface are at 300 K, without spin–orbit coupling. The plasma frequency is Drude's, unscreened. All electrons are taken to have one mean free path λ, which isn't calculated. Correlations that make electrons heavier are left out.", "These are the figures of the magnetic order that is given, and can change much with that order.", "The remaining notes are on the crystal's structure and ground state.", "r²SCAN can give a metal moments that are too large, or that the real one lacks, and can choose the wrong order."], "values": {"plasma_frequency_eV": 3.96, "rms_fermi_velocity_1e5_m_per_s": 3.38, "resistivity_times_mean_free_path_1e-16_ohm_m2": 12.0, "lowest_plasma_frequency_eV": 3.55, "highest_plasma_frequency_eV": 4.68, "resistivity_times_mean_free_path_along_best_axis_1e-16_ohm_m2": 8.66, "resistivity_times_mean_free_path_along_worst_axis_1e-16_ohm_m2": 14.8, "spin_polarisation_of_current_percent": 0}, "structure": {"cell": {"a": 4.797, "c": 3.248}, "sites": [["Zr", "2e", 0, 0.5, 0.5], ["Mn", "1a", 0, 0, 0], ["Zn", "1c", 0.5, 0.5, 0]], "relaxed_in": "r²SCAN", "starting_structure": "a calculated one from the Alexandria database"}, "ground_state": {"method": "r²SCAN", "program": "dft", "energy_above_hull_meV_per_atom": 94, "magnetic_order": "ferromagnetic"}, "notes_on_the_results": {"notes": ["The plasma frequency is 3.55 eV in the ab plane and 4.68 along c, with a root mean square of 3.96.", "The resistivity times λ is 14.8 × 10⁻¹⁶ Ω m² in the ab plane and 8.66 along c, with a harmonic mean of 12.0.", "The mean plasma frequency is 2.80 eV for the majority spin and 2.80 eV for the minority spin, which add in squares. In these sums the two spins have 0.29 and 0.69 states per eV and atom, with root-mean-square velocities of 4.43 and 2.84 × 10⁵ m/s. With one relaxation time, the current's spin polarisation is 0%."]}, "run_times": {"this_property": ["r²SCAN single point with band energies, 3 runs (4 atoms, 2,816 k-points, spin-polarised): from 11 s (bands at 110 k-points) to 15 s (bands at 320 k-points) on 16 vCPUs (Intel Xeon), summing to 39 s.", "BoltzTraP2, band interpolation and Boltzmann transport, 2 runs (4 atoms, 8 bands): 5 s (110 irreducible k-points) and 6 s (270 irreducible k-points) on 4 vCPUs (AMD EPYC).", "Together these used 11 vCPU-minutes."]}}